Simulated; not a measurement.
{"formula": "Fe2O(SO4)2", "space_group": "C2/m", "property": "infrared spectrum", "method": {"name": "r²SCAN+U (U = 2.5 eV on Fe), from the harmonic vibrations at Γ and the Born charges, with those charges from Berry phases, and with the electronic permittivity in HSE06", "program": "dft", "known_error": "In our tests of r²SCAN on 200 measured infrared and Raman lines of 41 crystals, half of the frequencies were within 1.6% and nine in ten within 7%, soft ones worst, but no intensity was compared with a measurement; none of those tests was on a magnet."}, "notes": ["In our tests HSE06's electronic permittivity was 5% below the measured one in MnO, and 7 to 25% below PBEsol+U's in four oxides.", "By symmetry, the optical modes are 24Ag + 15Bg, seen in Raman spectra alone; and 14Au + 22Bu, seen in infrared spectra alone.", "Only a few kinds of bond are examined in naming a mode's motion, so it may also stretch others.", "The magnetic order has less symmetry than the atoms, and the modes are averaged over its domains, so any splitting that it causes is left out.", "The lines are at their harmonic, transverse frequencies. Stability away from Γ wasn't calculated. Intensities are areas, averaged over directions and for a mole of the formula as it's written. A relative one has the largest as 100, and is null where symmetry forbids the line. Brackets give the direction of the field that is absorbed. Only the main shares of the kinetic energy are given.", "The remaining notes are on the crystal's structure and ground state.", "In our tests on oxides, the gap in r²SCAN with a U missed measured ones by 0.5 eV on average, and was about as often too wide as too narrow.", "r²SCAN+U can choose the wrong magnetic order, or give one to a crystal that really has none."], "caution": "Some of these results are doubtful; see the notes after them.", "structure": {"cell": {"a": 12.9, "b": 6.359, "c": 10.021, "beta": 130.92}, "sites": [["Fe", "4i", 0.0517, 0, 0.4056], ["Fe", "4i", 0.3009, 0, 0.8549], ["S", "4i", 0.1644, 0, 0.0314], ["S", "4i", 0.3922, 0, 0.6267], ["O", "4i", 0.0328, 0, 0.8499], ["O", "4i", 0.124, 0, 0.6474], ["O", "4i", 0.2423, 0, 0.4844], ["O", "4i", 0.2804, 0, 0.0326], ["O", "4i", 0.4271, 0, 0.8023], ["O", "8j", 0.047, 0.3155, 0.3865], ["O", "8j", 0.1745, 0.1864, 0.1262]], "relaxed_in": "r²SCAN+U (U = 2.5 eV on Fe)", "starting_structure": "a calculated one from the Materials Cloud three-dimensional crystals database, as copied in the data set Massive Atomic Diversity"}, "values": {"infrared_active_lines": 36, "strongest_line_cm-1": 1139, "its_intensity_km_per_mol": 1948, "total_intensity_km_per_mol": 13039, "highest_polar_longitudinal_frequency_cm-1": 1288, "lines": [{"frequency_cm-1": 14, "symmetry": "Au (∥ b)", "relative_intensity": 0, "raman_active": false, "kinetic_energy": "O 84%", "motion": "turns SO₄ groups"}, {"frequency_cm-1": 70, "symmetry": "Bg", "relative_intensity": null, "raman_active": true, "kinetic_energy": "O 93%", "motion": "turns SO₄ groups"}, {"frequency_cm-1": 81, "symmetry": "Bg", "relative_intensity": null, "raman_active": true, "kinetic_energy": "O 74%, Fe 24%", "motion": "turns SO₄ groups"}, {"frequency_cm-1": 103, "symmetry": "Bg", "relative_intensity": null, "raman_active": true, "kinetic_energy": "O 83%", "motion": "turns SO₄ groups"}, {"frequency_cm-1": 109, "symmetry": "Ag", "relative_intensity": null, "raman_active": true, "kinetic_energy": "O 67%, S 29%", "motion": "shifts SO₄ groups"}, {"frequency_cm-1": 111, "symmetry": "Bu (⊥ b)", "relative_intensity": 2, "raman_active": false, "kinetic_energy": "O 54%, Fe 33%"}, {"frequency_cm-1": 114, "symmetry": "Ag", "relative_intensity": null, "raman_active": true, "kinetic_energy": "O 61%, S 26%", "motion": "shifts SO₄ groups"}, {"frequency_cm-1": 119, "symmetry": "Bg", "relative_intensity": null, "raman_active": true, "kinetic_energy": "Fe 48%, O 38%"}, {"frequency_cm-1": 129, "symmetry": "Bu (⊥ b)", "relative_intensity": 3, "raman_active": false, "kinetic_energy": "O 54%, S 27%, Fe 19%", "motion": "shifts SO₄ groups"}, {"frequency_cm-1": 136, "symmetry": "Au (∥ b)", "relative_intensity": 0, "raman_active": false, "kinetic_energy": "O 44%, Fe 40%, S 16%"}, {"frequency_cm-1": 147, "symmetry": "Bg", "relative_intensity": null, "raman_active": true, "kinetic_energy": "O 49%, Fe 38%"}, {"frequency_cm-1": 160, "symmetry": "Ag", "relative_intensity": null, "raman_active": true, "kinetic_energy": "O 58%, Fe 35%"}, {"frequency_cm-1": 168, "symmetry": "Bu (⊥ b)", "relative_intensity": 1, "raman_active": false, "kinetic_energy": "O 54%, Fe 36%"}, {"frequency_cm-1": 170, "symmetry": "Ag", "relative_intensity": null, "raman_active": true, "kinetic_energy": "Fe 59%, O 32%"}, {"frequency_cm-1": 178, "symmetry": "Au (∥ b)", "relative_intensity": 0, "raman_active": false, "kinetic_energy": "O 97%", "motion": "turns SO₄ groups"}, {"frequency_cm-1": 189, "symmetry": "Bg", "relative_intensity": null, "raman_active": true, "kinetic_energy": "O 89%", "motion": "turns SO₄ groups"}, {"frequency_cm-1": 191, "symmetry": "Ag", "relative_intensity": null, "raman_active": true, "kinetic_energy": "Fe 48%, O 36%, S 17%"}, {"frequency_cm-1": 197, "symmetry": "Bu (⊥ b)", "relative_intensity": 8, "raman_active": false, "kinetic_energy": "O 70%, Fe 24%"}, {"frequency_cm-1": 200, "symmetry": "Au (∥ b)", "relative_intensity": 5, "raman_active": false, "kinetic_energy": "O 83%", "motion": "turns SO₄ groups"}, {"frequency_cm-1": 205, "symmetry": "Au (∥ b)", "relative_intensity": 10, "raman_active": false, "kinetic_energy": "O 75%, Fe 22%", "motion": "turns SO₄ groups"}, {"frequency_cm-1": 226, "symmetry": "Ag", "relative_intensity": null, "raman_active": true, "kinetic_energy": "O 57%, S 25%, Fe 18%", "motion": "shifts SO₄ groups"}, {"frequency_cm-1": 230, "symmetry": "Ag", "relative_intensity": null, "raman_active": true, "kinetic_energy": "O 73%, Fe 25%"}, {"frequency_cm-1": 239, "symmetry": "Bu (⊥ b)", "relative_intensity": 4, "raman_active": false, "kinetic_energy": "O 66%, Fe 29%"}, {"frequency_cm-1": 247, "symmetry": "Bu (⊥ b)", "relative_intensity": 3, "raman_active": false, "kinetic_energy": "O 74%, S 17%"}, {"frequency_cm-1": 259, "symmetry": "Ag", "relative_intensity": null, "raman_active": true, "kinetic_energy": "O 60%, Fe 35%"}, {"frequency_cm-1": 278, "symmetry": "Bg", "relative_intensity": null, "raman_active": true, "kinetic_energy": "O 96%"}, {"frequency_cm-1": 305, "symmetry": "Au (∥ b)", "relative_intensity": 7, "raman_active": false, "kinetic_energy": "O 94%"}, {"frequency_cm-1": 307, "symmetry": "Bu (⊥ b)", "relative_intensity": 19, "raman_active": false, "kinetic_energy": "Fe 58%, O 36%"}, {"frequency_cm-1": 318, "symmetry": "Bg", "relative_intensity": null, "raman_active": true, "kinetic_energy": "O 64%, Fe 30%", "motion": "stretches Fe–O"}, {"frequency_cm-1": 319, "symmetry": "Au (∥ b)", "relative_intensity": 48, "raman_active": false, "kinetic_energy": "O 66%, Fe 33%", "motion": "stretches Fe–O"}, {"frequency_cm-1": 320, "symmetry": "Ag", "relative_intensity": null, "raman_active": true, "kinetic_energy": "Fe 54%, O 39%"}, {"frequency_cm-1": 326, "symmetry": "Au (∥ b)", "relative_intensity": 0, "raman_active": false, "kinetic_energy": "O 68%, Fe 28%", "motion": "stretches Fe–O"}, {"frequency_cm-1": 327, "symmetry": "Bu (⊥ b)", "relative_intensity": 9, "raman_active": false, "kinetic_energy": "Fe 90%"}, {"frequency_cm-1": 331, "symmetry": "Bg", "relative_intensity": null, "raman_active": true, "kinetic_energy": "O 64%, Fe 28%", "motion": "stretches Fe–O"}, {"frequency_cm-1": 346, "symmetry": "Ag", "relative_intensity": null, "raman_active": true, "kinetic_energy": "Fe 82%, O 15%"}, {"frequency_cm-1": 391, "symmetry": "Au (∥ b)", "relative_intensity": 0, "raman_active": false, "kinetic_energy": "O 100%", "motion": "bends SO₄ groups"}, {"frequency_cm-1": 415, "symmetry": "Bg", "relative_intensity": null, "raman_active": true, "kinetic_energy": "O 98%", "motion": "bends SO₄ groups"}, {"frequency_cm-1": 416, "symmetry": "Au (∥ b)", "relative_intensity": 0, "raman_active": false, "kinetic_energy": "O 98%", "motion": "bends SO₄ groups"}, {"frequency_cm-1": 420, "symmetry": "Ag", "relative_intensity": null, "raman_active": true, "kinetic_energy": "O 95%", "motion": "stretches Fe–O"}, {"frequency_cm-1": 420, "symmetry": "Bg", "relative_intensity": null, "raman_active": true, "kinetic_energy": "O 99%", "motion": "bends SO₄ groups"}, {"frequency_cm-1": 456, "symmetry": "Bu (⊥ b)", "relative_intensity": 40, "raman_active": false, "kinetic_energy": "O 88%", "motion": "stretches Fe–O"}, {"frequency_cm-1": 480, "symmetry": "Ag", "relative_intensity": null, "raman_active": true, "kinetic_energy": "O 94%", "motion": "bends SO₄ groups"}, {"frequency_cm-1": 489, "symmetry": "Ag", "relative_intensity": null, "raman_active": true, "kinetic_energy": "O 97%", "motion": "bends SO₄ groups"}, {"frequency_cm-1": 490, "symmetry": "Bu (⊥ b)", "relative_intensity": 5, "raman_active": false, "kinetic_energy": "O 98%", "motion": "bends SO₄ groups"}, {"frequency_cm-1": 515, "symmetry": "Bu (⊥ b)", "relative_intensity": 2, "raman_active": false, "kinetic_energy": "O 96%", "motion": "stretches Fe–O"}, {"frequency_cm-1": 571, "symmetry": "Au (∥ b)", "relative_intensity": 0, "raman_active": false, "kinetic_energy": "O 67%, S 30%", "motion": "bends SO₄ groups"}, {"frequency_cm-1": 578, "symmetry": "Au (∥ b)", "relative_intensity": 0, "raman_active": false, "kinetic_energy": "O 66%, S 30%", "motion": "bends SO₄ groups"}, {"frequency_cm-1": 579, "symmetry": "Bg", "relative_intensity": null, "raman_active": true, "kinetic_energy": "O 70%, S 27%", "motion": "bends SO₄ groups"}, {"frequency_cm-1": 589, "symmetry": "Bg", "relative_intensity": null, "raman_active": true, "kinetic_energy": "O 70%, S 27%", "motion": "bends SO₄ groups"}, {"frequency_cm-1": 613, "symmetry": "Bu (⊥ b)", "relative_intensity": 5, "raman_active": false, "kinetic_energy": "O 72%, S 27%", "motion": "bends SO₄ groups"}, {"frequency_cm-1": 617, "symmetry": "Ag", "relative_intensity": null, "raman_active": true, "kinetic_energy": "O 72%, S 27%", "motion": "bends SO₄ groups"}, {"frequency_cm-1": 621, "symmetry": "Ag", "relative_intensity": null, "raman_active": true, "kinetic_energy": "O 75%, S 25%", "motion": "bends SO₄ groups"}, {"frequency_cm-1": 623, "symmetry": "Bu (⊥ b)", "relative_intensity": 7, "raman_active": false, "kinetic_energy": "O 73%, S 26%", "motion": "bends SO₄ groups"}, {"frequency_cm-1": 627, "symmetry": "Bu (⊥ b)", "relative_intensity": 8, "raman_active": false, "kinetic_energy": "O 68%, S 29%", "motion": "bends SO₄ groups"}, {"frequency_cm-1": 642, "symmetry": "Ag", "relative_intensity": null, "raman_active": true, "kinetic_energy": "O 74%, S 24%", "motion": "bends SO₄ groups"}, {"frequency_cm-1": 649, "symmetry": "Ag", "relative_intensity": null, "raman_active": true, "kinetic_energy": "O 73%, S 24%", "motion": "bends SO₄ groups"}, {"frequency_cm-1": 649, "symmetry": "Bu (⊥ b)", "relative_intensity": 0, "raman_active": false, "kinetic_energy": "O 73%, S 25%", "motion": "bends SO₄ groups"}, {"frequency_cm-1": 663, "symmetry": "Bu (⊥ b)", "relative_intensity": 35, "raman_active": false, "kinetic_energy": "O 88%", "motion": "stretches Fe–O"}, {"frequency_cm-1": 756, "symmetry": "Ag", "relative_intensity": null, "raman_active": true, "kinetic_energy": "O 92%", "motion": "stretches Fe–O"}, {"frequency_cm-1": 973, "symmetry": "Bu (⊥ b)", "relative_intensity": 61, "raman_active": false, "kinetic_energy": "O 71%, S 29%", "motion": "stretches S–O"}, {"frequency_cm-1": 998, "symmetry": "Ag", "relative_intensity": null, "raman_active": true, "kinetic_energy": "O 78%, S 22%", "motion": "stretches S–O"}, {"frequency_cm-1": 1034, "symmetry": "Ag", "relative_intensity": null, "raman_active": true, "kinetic_energy": "O 77%, S 23%", "motion": "stretches S–O"}, {"frequency_cm-1": 1036, "symmetry": "Bu (⊥ b)", "relative_intensity": 16, "raman_active": false, "kinetic_energy": "O 92%", "motion": "stretches S–O"}, {"frequency_cm-1": 1080, "symmetry": "Bu (⊥ b)", "relative_intensity": 35, "raman_active": false, "kinetic_energy": "O 84%, S 16%", "motion": "stretches S–O"}, {"frequency_cm-1": 1084, "symmetry": "Ag", "relative_intensity": null, "raman_active": true, "kinetic_energy": "O 79%, S 20%", "motion": "stretches S–O"}, {"frequency_cm-1": 1091, "symmetry": "Ag", "relative_intensity": null, "raman_active": true, "kinetic_energy": "O 77%, S 23%", "motion": "stretches S–O"}, {"frequency_cm-1": 1102, "symmetry": "Bu (⊥ b)", "relative_intensity": 66, "raman_active": false, "kinetic_energy": "O 69%, S 30%", "motion": "stretches S–O antisymmetrically"}, {"frequency_cm-1": 1113, "symmetry": "Bg", "relative_intensity": null, "raman_active": true, "kinetic_energy": "O 56%, S 43%", "motion": "stretches S–O antisymmetrically"}, {"frequency_cm-1": 1117, "symmetry": "Au (∥ b)", "relative_intensity": 84, "raman_active": false, "kinetic_energy": "O 56%, S 44%", "motion": "stretches S–O antisymmetrically"}, {"frequency_cm-1": 1133, "symmetry": "Bg", "relative_intensity": null, "raman_active": true, "kinetic_energy": "O 56%, S 43%", "motion": "stretches S–O antisymmetrically"}, {"frequency_cm-1": 1135, "symmetry": "Ag", "relative_intensity": null, "raman_active": true, "kinetic_energy": "O 58%, S 41%", "motion": "stretches S–O antisymmetrically"}, {"frequency_cm-1": 1139, "symmetry": "Au (∥ b)", "relative_intensity": 100, "raman_active": false, "kinetic_energy": "O 56%, S 44%", "motion": "stretches S–O antisymmetrically"}, {"frequency_cm-1": 1159, "symmetry": "Bu (⊥ b)", "relative_intensity": 40, "raman_active": false, "kinetic_energy": "O 61%, S 39%", "motion": "stretches S–O antisymmetrically"}, {"frequency_cm-1": 1170, "symmetry": "Ag", "relative_intensity": null, "raman_active": true, "kinetic_energy": "O 63%, S 37%", "motion": "stretches S–O antisymmetrically"}, {"frequency_cm-1": 1208, "symmetry": "Bu (⊥ b)", "relative_intensity": 44, "raman_active": false, "kinetic_energy": "O 60%, S 40%", "motion": "stretches S–O antisymmetrically"}]}, "ground_state": {"method": "r²SCAN+U", "program": "dft", "energy_above_hull_meV_per_atom": 5, "magnetic_order": "antiferromagnetic"}, "notes_on_the_results": {"notes": ["The second strongest line, at 1117 cm⁻¹, is 84% as strong as the strongest, so a small error could make them change places.", "The Born charges, as means over directions and each element's atoms, are 3.85 for Fe, 4.48 for S and −1.85 for O. A line's dipole needn't follow from the mean Born charges, since their principal values run from −3.69 to −0.84 for O.", "The lowest vibration at Γ, at 14 cm⁻¹, is too near zero to tell whether the crystal would distort."]}, "run_times": {"this_property": ["r²SCAN+U finite-difference Γ-point phonons with their ground state (52 atoms, 30 k-points, spin-polarised): 3.2 h on 16 vCPUs (AMD EPYC).", "r²SCAN+U single point with Berry-phase polarisation, 79 runs (52 atoms, 48 k-points, spin-polarised): 7.5 to 16 min each on 16 vCPUs (AMD EPYC), summing to 12 h.", "HSE06 single point (52 atoms, 12 k-points, spin-polarised): 2.0 min on 16 vCPUs (AMD EPYC).", "HSE06 DFPT permittivity and Born charges with their ground state (52 atoms, 12 k-points, spin-polarised): 55 min on 32 vCPUs (AMD EPYC).", "Together these used 279 vCPU-hours."]}}